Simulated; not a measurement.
{"formula": "Sr2TiTaO6", "space_group": "P4/mmm", "property": "magnetic ordering temperature, exchange couplings and magnons", "method": {"name": "r²SCAN linear response, with a classical Monte Carlo", "program": "The DFT code and UppASD 6.0.2"}, "notes": ["These values belong to the calculated collinear order, which may well not be the real one, and another order would have others.", "The spins are turned slightly, with all the electrons free to relax, and the energy is mapped on E = −Σ J e·e over pairs of unit vectors, so a positive J favours parallel spins.", "The response leaves out the U with which the crystal was relaxed.", "The Curie–Weiss temperature is much rougher than an ordering temperature, and can have the wrong sign where couplings compete.", "A coupling's neighbours are the number of such pairs that an atom of its first site has, on average.", "The values leave out spin–orbit coupling.", "The remaining notes are on the crystal's structure and ground state.", "r²SCAN+U can choose the wrong magnetic order, or give one to a crystal that really has none.", "A U can give moments to a compound with one d electron that really has none, as it does the metal SrVO₃, and VO₂, whose ions really pair."], "caution": "Some of these results are doubtful; see the notes after them.", "values": {"neel_temperature_K": 219, "mean_field_temperature_K": 383, "curie_weiss_temperature_K": 266, "model_keeps_the_order": true, "magnon_bandwidth_meV": 667, "fastest_magnon_speed_km_per_s": 61, "mean_spins_with_what_they_induce_μB": {"Ti": 0.65}, "chief_couplings": [{"pair": "Ti–Ti", "distance_Å": 3.98, "neighbours": 4, "spins": "parallel", "J_meV": 25.4}, {"pair": "Ti–Ti", "distance_Å": 5.63, "neighbours": 4, "spins": "parallel", "J_meV": -3.5}, {"pair": "Ti–Ti", "distance_Å": 8.01, "neighbours": 2, "spins": "opposed", "J_meV": -5.2}, {"pair": "Ti–Ti", "distance_Å": 8.94, "neighbours": 8, "spins": "opposed", "J_meV": -1.6}, {"pair": "Ti–Ti", "distance_Å": 9.79, "neighbours": 8, "spins": "opposed", "J_meV": 1.2}]}, "structure": {"cell": {"a": 3.979, "c": 8.007}, "sites": [["Sr", "2g", 0, 0, 0.2301], ["Ti", "1c", 0.5, 0.5, 0], ["Ta", "1d", 0.5, 0.5, 0.5], ["O", "2e", 0, 0.5, 0.5], ["O", "2f", 0, 0.5, 0], ["O", "2h", 0.5, 0.5, 0.254]], "relaxed_in": "r²SCAN+U (U = 1.4 eV on Ti)", "starting_structure": "a calculated one from the Alexandria database"}, "ground_state": {"method": "r²SCAN+U", "program": "dft", "energy_above_hull_meV_per_atom": null, "magnetic_order": "antiferromagnetic"}, "notes_on_the_results": {"notes": ["An oxide or a halide without a gap is often a false metal, whose couplings can be far from the real crystal's.", "In this calculation it is a metal.", "All of one atom's couplings add up to: Ti +99.1 meV. In such a sum each counts as positive where it favours this order. The model fades them out between 12 and 24 Å, and each sum is of the faded ones, though the chief couplings are given whole. In the model, parallel spins lie 15 meV per spin above this order, with the structure held.", "In the model this order is stable against every small turn, so no spiral, canting or other order lies lower.", "Moments this small change their size as they turn, which the model leaves out, so the temperatures may be wrong by a factor of two or more.", "The magnons are from linear spin-wave theory without anisotropy. The long waves' speed in the slowest direction couldn't be settled. The higher magnons would be broadened by the electrons' spin flips. The model holds these small moments at a fixed size, so its magnons may be far off.", "The response is on a k-mesh of 507 points, with a smearing of 0.1 eV.", "A metal's distant couplings converge slowly. In our test on 142 metals of up to 16 atoms, by the force theorem, a k-mesh 1.5 times as fine, with the couplings faded out by 36 Å, changed the mean-field temperature by a median 1%. It changed those stiffnesses and magnon speeds that we would give as values by a median 3%, and one in ten by over 14%, and it reversed the order's stability against small turns in 9 of the metals.", "The remaining notes are on the crystal's structure and ground state.", "The energy above the hull isn't given, since it didn't pass our checks.", "The crystal comes out as a metal with its U, which suits insulators: a U favours moments, and an order of charges or orbitals that would open a gap can be missed."]}, "run_times": {"this_property": ["r²SCAN single point (20 atoms, 64 k-points, spin-polarised, light settings): 36 s on 4 vCPUs (Intel Xeon).", "r²SCAN single point with exchange couplings (20 atoms, 507 k-points, spin-polarised): 6.4 min on 8 vCPUs (Intel Xeon).", "UppASD, classical Heisenberg Monte Carlo temperature scan with the model's ground state and spin waves (2 spins and 452 couplings per cell, supercells of some thousands of spins): 4.2 min on 2 vCPUs (AMD EPYC).", "Together these used 62 vCPU-minutes."]}}